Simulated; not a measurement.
{"formula": "Y2Ti2Si2C", "space_group": "I4/mmm", "property": "magnetic ground state among collinear orders", "method": {"name": "r²SCAN", "program": "dft", "known_error": "On metals with no moment on V to Ni or in an f shell in our tests, it told rightly whether a magnet has a net moment or is an antiferromagnet in 4 of 7, gave moments to 7 of 18 that have no magnetic order, and made weak magnets' moments several times too large. Its competing phases and elements may have used any of our builds. Put on one zero, their energies agreed within 0.13 meV per atom in nine of ten, but about one magnetic run in fifty ended in another state."}, "notes": ["The moments are spins alone, and a site's is that within a sphere whose radius is about 0.4 of its atom's shortest bond.", "The polarisation is averaged over about 0.1 eV.", "r²SCAN can give a metal moments that are too large, or that the real one lacks, and can choose the wrong order."], "caution": "Some of these results are doubtful; see the notes after them.", "values": {"magnetic_order": "ferromagnetic", "kind_of_order_is_decided_in_this_method": true, "net_moment_μB_per_formula_unit": 1.86, "magnetisation_T": 0.17, "site_moments_μB": {"Y": 0.11, "Ti": 0.34, "Si": -0.05, "C": -0.07}, "spin_polarisation_at_fermi_level_percent": 37, "list_of_orders": [{"order": "parallel spins", "energy_meV_per_magnetic_atom": 0}, {"order": "spins opposed in 1/4 of the Ti–Ti pairs at 2.93 Å and half of the other Ti–Ti pairs at 4.15 Å (0.2 μB on Ti)", "energy_meV_per_magnetic_atom": 27}, {"order": "spins opposed in all of the other Ti–Ti pairs at 4.15 Å (0.2 μB on only half of the Ti)", "energy_meV_per_magnetic_atom": 31}]}, "structure": {"cell": {"a": 4.147, "c": 14.948}, "sites": [["Y", "4e", 0, 0, 0.1676], ["Ti", "4c", 0, 0.5, 0], ["Si", "4e", 0, 0, 0.3761], ["C", "2a", 0, 0, 0]], "relaxed_in": "r²SCAN", "starting_structure": "a calculated one from the Alexandria database"}, "ground_state": {"method": "r²SCAN", "program": "dft", "energy_above_hull_meV_per_atom": 5}, "notes_on_the_results": {"notes": ["By their coarse meshes of k-points, the list's energies can be several meV off.", "This is the lowest state found from ten collinear starts. The list's distances and energies, per Ti, are from rougher runs with fewer k-points, on the structure relaxed from parallel spins. With the two compared states relaxed and with the full k-points, the best other state of short period (spins opposed in all of the other Ti–Ti pairs at 4.15 Å) lies 27 meV per Ti higher. An order that turns over less often, as with two layers up and two down, or unevenly, as with one spin in four, lies closer to parallel spins, at +22 meV per Ti with the full k-points, but isn't counted as the best other state. The list leaves out the state without moments, which lies at +39."]}}